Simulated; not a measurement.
{"series": "Responses to fields and strains: HfO2, in a cell of 32 formula units, as a (111) film", "what_changes": "the strain", "about": "These values are gathered from the members' own records, and the series may have further members that aren't given here. A pair of members is compared in the methods that have both. The methods disagree on it if two put it in opposite orders, each by more than any stated margin, and it's otherwise too close to tell if one is within that margin. Signs are counted likewise. A percentage is null where the mean size is within the margin. Agreement between methods doesn't show that they're right.", "quantities": [{"quantity": "the polar phase's static permittivity normal to the film", "methods_and_checks": ["DFT, for one domain at 0 K, from structures that the learned potential PET-MAD proposed. Each functional has its own relaxations. Against measurements, the static permittivity of stress-free cells in r²SCAN+rVV10 had errors of −31 to +145% (8 values) in HfO2 and its alloys and −11 to +27% (6 values) in ZrO2 and its alloys."], "members": [{"member": "-3%", "r²SCAN+rVV10": 21.6, "r²SCAN": 22.3, "PBEsol": 23.0, "LDA": 21.7}, {"member": "-2%", "r²SCAN+rVV10": 21.3, "r²SCAN": 21.9, "PBEsol": 22.6, "LDA": 21.4}, {"member": "-1%", "r²SCAN+rVV10": 21.1, "r²SCAN": 21.7, "PBEsol": 22.4, "LDA": 21.2}, {"member": "0%", "r²SCAN+rVV10": 21.0, "r²SCAN": 21.7, "PBEsol": 22.3, "LDA": 21.2}, {"member": "1%", "r²SCAN+rVV10": 21.1, "r²SCAN": 21.8, "PBEsol": 22.4, "LDA": 21.3}, {"member": "2%", "r²SCAN+rVV10": 21.5, "r²SCAN": 22.3, "PBEsol": 22.9, "LDA": 21.6}, {"member": "3%", "r²SCAN+rVV10": 22.7, "r²SCAN": 23.9, "PBEsol": 24.2, "LDA": 22.7}], "agreement": {"margin": 0.2, "all methods": {"on_each_member's_sign": {"agree": 7, "disagree": 0}, "on_each_pair's_order": {"agree": 13, "disagree": 0, "too_close_to_tell": 8}}, "r²SCAN against r²SCAN+rVV10": {"on_each_member's_sign": {"agree": 7, "disagree": 0}, "on_each_pair's_order": {"agree": 13, "disagree": 0, "too_close_to_tell": 8}, "mean_difference": 0.757, "mean_absolute_difference_as_percent_of_the_mean_size": 3.5, "mean_absolute_difference_in_changes_between_members_as_percent_of_their_mean_size": 33.8}, "PBEsol against r²SCAN+rVV10": {"on_each_member's_sign": {"agree": 7, "disagree": 0}, "on_each_pair's_order": {"agree": 14, "disagree": 0, "too_close_to_tell": 7}, "mean_difference": 1.36, "mean_absolute_difference_as_percent_of_the_mean_size": 6.3, "mean_absolute_difference_in_changes_between_members_as_percent_of_their_mean_size": 13.8}, "LDA against r²SCAN+rVV10": {"on_each_member's_sign": {"agree": 7, "disagree": 0}, "on_each_pair's_order": {"agree": 13, "disagree": 0, "too_close_to_tell": 8}, "mean_difference": 0.114, "mean_absolute_difference_as_percent_of_the_mean_size": 0.5, "mean_absolute_difference_in_changes_between_members_as_percent_of_their_mean_size": 12.3}}}, {"quantity": "the polar phase's e33, in C/m²", "methods_and_checks": ["DFT, for one domain at 0 K, from structures that the learned potential PET-MAD proposed. Each functional has its own relaxations. Signs are for an axis along the polarisation, as counted from the fluorite structure. This quantity wasn't checked against measurements in HfO2 or ZrO2."], "members": [{"member": "-3%", "r²SCAN+rVV10": -2.07, "r²SCAN": -1.83, "PBEsol": -1.98, "LDA": -2.23}, {"member": "-2%", "r²SCAN+rVV10": -1.75, "r²SCAN": -1.55, "PBEsol": -1.67, "LDA": -1.88}, {"member": "-1%", "r²SCAN+rVV10": -1.53, "r²SCAN": -1.38, "PBEsol": -1.47, "LDA": -1.64}, {"member": "0%", "r²SCAN+rVV10": -1.4, "r²SCAN": -1.28, "PBEsol": -1.34, "LDA": -1.47}, {"member": "1%", "r²SCAN+rVV10": -1.34, "r²SCAN": -1.27, "PBEsol": -1.28, "LDA": -1.37}, {"member": "2%", "r²SCAN+rVV10": -1.41, "r²SCAN": -1.45, "PBEsol": -1.36, "LDA": -1.36}, {"member": "3%", "r²SCAN+rVV10": -1.79, "r²SCAN": -2.23, "PBEsol": -1.75, "LDA": -1.54}], "agreement": {"margin": 0.015, "all methods": {"on_each_member's_sign": {"agree": 7, "disagree": 0}, "on_each_pair's_order": {"agree": 14, "disagree": 5, "too_close_to_tell": 2}}, "r²SCAN against r²SCAN+rVV10": {"on_each_member's_sign": {"agree": 7, "disagree": 0}, "on_each_pair's_order": {"agree": 17, "disagree": 2, "too_close_to_tell": 2}, "mean_difference": 0.0429, "mean_absolute_difference_as_percent_of_the_mean_size": 11.2, "mean_absolute_difference_in_changes_between_members_as_percent_of_their_mean_size": 78.5}, "PBEsol against r²SCAN+rVV10": {"on_each_member's_sign": {"agree": 7, "disagree": 0}, "on_each_pair's_order": {"agree": 20, "disagree": 0, "too_close_to_tell": 1}, "mean_difference": 0.0629, "mean_absolute_difference_as_percent_of_the_mean_size": 3.9, "mean_absolute_difference_in_changes_between_members_as_percent_of_their_mean_size": 6.3}, "LDA against r²SCAN+rVV10": {"on_each_member's_sign": {"agree": 7, "disagree": 0}, "on_each_pair's_order": {"agree": 17, "disagree": 2, "too_close_to_tell": 2}, "mean_difference": -0.0286, "mean_absolute_difference_as_percent_of_the_mean_size": 7.1, "mean_absolute_difference_in_changes_between_members_as_percent_of_their_mean_size": 50.5}}}, {"quantity": "the polar phase's d33 with its plane clamped, in pm/V", "methods_and_checks": ["DFT, for one domain at 0 K, from structures that the learned potential PET-MAD proposed. Each functional has its own relaxations. Signs are for an axis along the polarisation, as counted from the fluorite structure. This quantity wasn't checked against measurements in HfO2 or ZrO2."], "members": [{"member": "-3%", "r²SCAN+rVV10": -3.03, "r²SCAN": -3.32, "PBEsol": -3.1, "LDA": -2.71}, {"member": "-2%", "r²SCAN+rVV10": -2.49, "r²SCAN": -2.71, "PBEsol": -2.52, "LDA": -2.19}, {"member": "-1%", "r²SCAN+rVV10": -2.11, "r²SCAN": -2.3, "PBEsol": -2.1, "LDA": -1.8}, {"member": "0%", "r²SCAN+rVV10": -1.78, "r²SCAN": -1.98, "PBEsol": -1.74, "LDA": -1.45}, {"member": "1%", "r²SCAN+rVV10": -1.46, "r²SCAN": -1.68, "PBEsol": -1.37, "LDA": -1.07}, {"member": "2%", "r²SCAN+rVV10": -1.06, "r²SCAN": -1.33, "PBEsol": -0.92, "LDA": -0.6}, {"member": "3%", "r²SCAN+rVV10": -0.38, "r²SCAN": -0.69, "PBEsol": -0.08, "LDA": 0.24}], "agreement": {"margin": 0.05, "all methods": {"on_each_member's_sign": {"agree": 6, "disagree": 1}, "on_each_pair's_order": {"agree": 21, "disagree": 0}}, "r²SCAN against r²SCAN+rVV10": {"on_each_member's_sign": {"agree": 7, "disagree": 0}, "on_each_pair's_order": {"agree": 21, "disagree": 0}, "mean_difference": -0.243, "mean_absolute_difference_as_percent_of_the_mean_size": 13.8, "mean_absolute_difference_in_changes_between_members_as_percent_of_their_mean_size": 5.1}, "PBEsol against r²SCAN+rVV10": {"on_each_member's_sign": {"agree": 7, "disagree": 0}, "on_each_pair's_order": {"agree": 21, "disagree": 0}, "mean_difference": 0.0686, "mean_absolute_difference_as_percent_of_the_mean_size": 5.5, "mean_absolute_difference_in_changes_between_members_as_percent_of_their_mean_size": 13.4}, "LDA against r²SCAN+rVV10": {"on_each_member's_sign": {"agree": 6, "disagree": 1}, "on_each_pair's_order": {"agree": 21, "disagree": 0}, "mean_difference": 0.39, "mean_absolute_difference_as_percent_of_the_mean_size": 22.2, "mean_absolute_difference_in_changes_between_members_as_percent_of_their_mean_size": 11.6}}}, {"quantity": "the tetragonal phase's static permittivity normal to the film, with its fourfold axis at about 55° to the film's normal", "methods_and_checks": ["DFT, for one domain at 0 K, from structures that the learned potential PET-MAD proposed. Each functional has its own relaxations. Against measurements, the static permittivity of stress-free cells in r²SCAN+rVV10 had errors of −31 to +145% (8 values) in HfO2 and its alloys and −11 to +27% (6 values) in ZrO2 and its alloys."], "members": [{"member": "-3%", "note": "In every method the tetragonal cell has distorted with the cell's own period, and only 0% of the Hf and Zr that could have eight bonds keep them. That can halve its permittivity.", "r²SCAN+rVV10": 11.9, "r²SCAN": 11.3, "PBEsol": 11.9, "LDA": 12.7}, {"member": "-1%", "note": "Its own record lists a doubt. The tetragonal phase's atoms moved further after its cell was relaxed, which leaves a stress of 2.4 GPa in r²SCAN.", "r²SCAN+rVV10": 274.0, "r²SCAN": 63.1, "PBEsol": 300.3, "LDA": 91.5}, {"member": "0%", "r²SCAN+rVV10": 99.1, "r²SCAN": 168.5, "PBEsol": 103.1, "LDA": 62.5}, {"member": "1%", "r²SCAN+rVV10": 52.7, "PBEsol": 55.5, "LDA": 44.7}], "agreement": {"margin": 0.6, "all methods": {"on_each_member's_sign": {"agree": 4, "disagree": 0}, "on_each_pair's_order": {"agree": 5, "disagree": 1}}, "PBEsol against r²SCAN+rVV10": {"on_each_member's_sign": {"agree": 4, "disagree": 0}, "on_each_pair's_order": {"agree": 6, "disagree": 0}, "mean_difference": 8.28, "mean_absolute_difference_as_percent_of_the_mean_size": 7.6, "mean_absolute_difference_in_changes_between_members_as_percent_of_their_mean_size": 9.6}, "LDA against r²SCAN+rVV10": {"on_each_member's_sign": {"agree": 4, "disagree": 0}, "on_each_pair's_order": {"agree": 6, "disagree": 0}, "mean_difference": -56.6, "mean_absolute_difference_as_percent_of_the_mean_size": 52.1, "mean_absolute_difference_in_changes_between_members_as_percent_of_their_mean_size": 69.5}, "r²SCAN against r²SCAN+rVV10": {"on_each_member's_sign": {"agree": 3, "disagree": 0}, "on_each_pair's_order": {"agree": 2, "disagree": 1}, "mean_difference": -47.4, "mean_absolute_difference_as_percent_of_the_mean_size": 73.0, "mean_absolute_difference_in_changes_between_members_as_percent_of_their_mean_size": 106.9}}}, {"quantity": "the monoclinic phase's static permittivity normal to the film, with its long axis (when stress-free) at about 55° to the film's normal, its twofold axis at about 55° to the film's normal and the normal within its acute angle", "methods_and_checks": ["DFT, for one domain at 0 K, from structures that the learned potential PET-MAD proposed. Each functional has its own relaxations. Against measurements, the static permittivity of stress-free cells in r²SCAN+rVV10 had errors of −31 to +145% (8 values) in HfO2 and its alloys and −11 to +27% (6 values) in ZrO2 and its alloys."], "members": [{"member": "-3%", "note": "In every method the monoclinic cell lies 37 to 42% of the way from the pure phase to the tetragonal phase, so its permittivity can be far from an undistorted one's.", "r²SCAN+rVV10": 18.4, "r²SCAN": 18.7, "PBEsol": 19.2, "LDA": 18.7}, {"member": "-2%", "note": "In every method the monoclinic cell lies 29 to 33% of the way from the pure phase to the tetragonal phase, so its permittivity can be far from an undistorted one's.", "r²SCAN+rVV10": 19.1, "r²SCAN": 19.5, "PBEsol": 19.9, "LDA": 19.1}, {"member": "-1%", "note": "In every method the monoclinic cell lies 25 to 28% of the way from the pure phase to the tetragonal phase, so its permittivity can be far from an undistorted one's.", "r²SCAN+rVV10": 19.5, "r²SCAN": 20.0, "PBEsol": 20.3, "LDA": 19.3}, {"member": "0%", "note": "In r²SCAN+rVV10, r²SCAN and LDA the monoclinic cell lies 25 to 27% of the way from the pure phase to the tetragonal phase, so its permittivity can be far from an undistorted one's.", "r²SCAN+rVV10": 20.1, "r²SCAN": 20.7, "PBEsol": 20.8, "LDA": 19.6}], "agreement": {"margin": 0.2, "all methods": {"on_each_member's_sign": {"agree": 4, "disagree": 0}, "on_each_pair's_order": {"agree": 5, "disagree": 0, "too_close_to_tell": 1}}, "r²SCAN against r²SCAN+rVV10": {"on_each_member's_sign": {"agree": 4, "disagree": 0}, "on_each_pair's_order": {"agree": 6, "disagree": 0}, "mean_difference": 0.45, "mean_absolute_difference_as_percent_of_the_mean_size": 2.3, "mean_absolute_difference_in_changes_between_members_as_percent_of_their_mean_size": 18.2}, "PBEsol against r²SCAN+rVV10": {"on_each_member's_sign": {"agree": 4, "disagree": 0}, "on_each_pair's_order": {"agree": 6, "disagree": 0}, "mean_difference": 0.775, "mean_absolute_difference_as_percent_of_the_mean_size": 4.0, "mean_absolute_difference_in_changes_between_members_as_percent_of_their_mean_size": 5.5}, "LDA against r²SCAN+rVV10": {"on_each_member's_sign": {"agree": 4, "disagree": 0}, "on_each_pair's_order": {"agree": 5, "disagree": 0, "too_close_to_tell": 1}, "mean_difference": -0.1, "mean_absolute_difference_as_percent_of_the_mean_size": 1.3, "mean_absolute_difference_in_changes_between_members_as_percent_of_their_mean_size": 47.3}}}, {"quantity": "the monoclinic phase's static permittivity normal to the film, with its long axis (when stress-free) at about 55° to the film's normal, its twofold axis at about 55° to the film's normal and the normal within its obtuse angle", "methods_and_checks": ["DFT, for one domain at 0 K, from structures that the learned potential PET-MAD proposed. Each functional has its own relaxations. Against measurements, the static permittivity of stress-free cells in r²SCAN+rVV10 had errors of −31 to +145% (8 values) in HfO2 and its alloys and −11 to +27% (6 values) in ZrO2 and its alloys."], "members": [{"member": "1%", "r²SCAN+rVV10": 19.7, "r²SCAN": 20.0, "PBEsol": 20.5, "LDA": 19.5}, {"member": "2%", "r²SCAN+rVV10": 19.2, "r²SCAN": 19.6, "PBEsol": 20.1, "LDA": 19.2}, {"member": "3%", "r²SCAN+rVV10": 18.9, "r²SCAN": 19.2, "PBEsol": 19.8, "LDA": 18.9}], "agreement": {"margin": 0.2, "all methods": {"on_each_member's_sign": {"agree": 3, "disagree": 0}, "on_each_pair's_order": {"agree": 3, "disagree": 0}}, "r²SCAN against r²SCAN+rVV10": {"on_each_member's_sign": {"agree": 3, "disagree": 0}, "on_each_pair's_order": {"agree": 3, "disagree": 0}, "mean_difference": 0.333, "mean_absolute_difference_as_percent_of_the_mean_size": 1.7, "mean_absolute_difference_in_changes_between_members_as_percent_of_their_mean_size": 12.5}, "PBEsol against r²SCAN+rVV10": {"on_each_member's_sign": {"agree": 3, "disagree": 0}, "on_each_pair's_order": {"agree": 3, "disagree": 0}, "mean_difference": 0.867, "mean_absolute_difference_as_percent_of_the_mean_size": 4.5, "mean_absolute_difference_in_changes_between_members_as_percent_of_their_mean_size": 12.5}, "LDA against r²SCAN+rVV10": {"on_each_member's_sign": {"agree": 3, "disagree": 0}, "on_each_pair's_order": {"agree": 3, "disagree": 0}, "mean_difference": -0.0667, "mean_absolute_difference_as_percent_of_the_mean_size": 0.3, "mean_absolute_difference_in_changes_between_members_as_percent_of_their_mean_size": 25.0}}}]}